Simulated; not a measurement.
{"formula": "Ca2CoZrO6", "space_group": "P2_1/c", "property": "Bader charges", "method": {"name": "r²SCAN+U (U = 2.3 eV on Co), with Bader's analysis of the density", "program": "our DFT code", "known_error": "In our tests on over 100 crystals, our DFT code's and VASP's mean charges of an element differed by 0.01 e in the median, and by about 0.3 e at most, in perchlorates, where our DFT code's match a calculation with all the electrons."}, "notes": ["A Bader charge is not an oxidation state: in a salt it's usually smaller, and in an alloy it also counts how the atoms share the space.", "Our own script averages the atoms' charges, and gives any maximum of the density on a bond between two like atoms of a non-metal or metalloid to those atoms.", "The remaining notes are on the crystal's structure and ground state.", "In our tests on oxides, the gap in r²SCAN with a U missed measured ones by 0.5 eV on average, and was about as often too wide as too narrow.", "r²SCAN+U can choose the wrong magnetic order, or give one to a crystal that really has none."], "structure": {"cell": {"a": 5.41, "b": 5.489, "c": 9.36, "beta": 124.81}, "sites": [["Ca", "4e", 0.2377, 0.0439, 0.7483], ["Co", "2a", 0, 0, 0], ["Zr", "2d", 0.5, 0, 0.5], ["O", "4e", 0.1525, 0.2208, 0.4578], ["O", "4e", 0.2355, 0.6984, 0.4574], ["O", "4e", 0.3186, 0.0214, 0.2374]], "relaxed_in": "r²SCAN+U (U = 2.3 eV on Co)", "starting_structure": "a guess, made by putting other elements into a known structure and scaling its cell"}, "values": {"mean_charges_e": {"Ca": 1.6, "Co": 1.74, "Zr": 2.59, "O": -1.25}, "mean_basin_volumes_Å3": {"Ca": 11.4, "Co": 6.6, "Zr": 9.7, "O": 12.5}}, "ground_state": {"method": "r²SCAN+U", "program": "our DFT code", "energy_above_hull_meV_per_atom": 65, "magnetic_order": "antiferromagnetic"}, "run_times": {"this_property": ["Our DFT code, r²SCAN+U single point with Bader charges (20 atoms, 180 k-points, spin-polarised): 83 s on 16 vCPUs (AMD EPYC)."]}}